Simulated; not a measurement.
{"formula": "GaAsO4", "space_group": "P3_121", "property": "the elastic constants, and the bulk, shear and Young's moduli", "method": {"name": "small strains, starting from the crystal as relaxed in revPBE+D3", "program": "our DFT code", "run_in": "revPBE+D3", "as_run": ["Our DFT code strained the relaxed crystal, in revPBE+D3."], "by_quantity": ["bulk modulus: revPBE+D3, Hill's mean"], "in_general": "The cell is strained slightly along each independent direction, its atoms are relaxed, and the elastic constants are read from the stresses, in the ground state's own method and magnetic order. The moduli are Hill's means for a dense polycrystal at 0 K. They say how a perfect crystal gives at first, and nothing of when it yields or breaks. Our DFT code, VASP or ABINIT gives the forces and stresses, and our own scripts fit the constants to them. Outside our DFT code they also relax the atoms, and they correct VASP's stress for its cutoff."}, "notes": ["Our DFT code strained the relaxed crystal, in revPBE+D3."], "structure": {"cell": {"a": 4.979, "c": 11.545}, "sites": [["Ga", "3a", 0.4482, 0, "1/3"], ["As", "3b", 0.4456, 0, "5/6"], ["O", "6c", 0.0678, 0.6769, 0.2853], ["O", "6c", 0.0888, 0.6989, 0.7972]], "relaxed_in": "revPBE+D3", "starting_structure": "a measured one from the Crystallography Open Database"}, "values": {"bulk_modulus_in_GPa": 38, "shear_modulus_in_GPa": 22, "Young's_modulus_in_GPa": 56}, "notes_on_the_results": {"notes": ["Elastic constants in GPa (atoms relaxed under strains of about 1%, x along a and y in the plane of a and b): C₁₁ = 55.2, C₁₂ = 22.3, C₁₃ = 25.0, C₃₃ = 99.9, C₄₄ = 27.6, C₁₄ = −3.9.", "A polycrystal, by Hill's mean: bulk modulus 38.0 GPa, shear modulus 22.3 GPa, Young's modulus 56.0 GPa, Poisson's ratio 0.25."]}, "run_times": {"this_calculation": ["Our DFT code, revPBE+D3 relaxation in a fixed cell for the elastic constants, 4 runs (18 atoms, 72 k-points, 6 steps): 11 to 14 s each on 16 vCPUs (AMD EPYC), summing to 49 s.", "Our DFT code, revPBE+D3 relaxation in a fixed cell for the elastic constants (18 atoms, 72 k-points, 1 step): 9 s on 4 vCPUs (AMD EPYC).", "Together these used 14 vCPU-minutes."]}}